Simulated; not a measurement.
{"formula": "Y5Zr3Ni16As12", "space_group": "P-62m", "property": "electric field gradients and quadrupole couplings", "method": {"name": "r²SCAN", "program": "our DFT code", "known_error": "In our tests on 74 crystals, 83 quadrupole couplings of various elements lay typically 10% from the measured ones, and within 25% four times in five, though small ones can be far off."}, "notes": ["The gradients are for atoms at rest. Vzz is the tensor's principal value of largest size. A coupling is the size of eQVzz/h, for the isotope's tabulated quadrupole moment Q (Stone, IAEA, INDC(NDS)-0833, 2021). A site's number counts its element's sites in the structure's order.", "The gradient at Ni1, Ni2, Ni3 and Ni4 is less sure than the known error says. In our repeats of gradients over 0.3 × 10²¹ V/m² that passed our other checks, our DFT code's and VASP's sizes differed by over a quarter at 17 of 48 sites of Ni and 12 of 44 of Ir, against 4% of all others."], "caution": "Some of these results are doubtful; see the notes after them.", "values": {"sites": {"Y1": {"Vzz_1e21_V_per_m2": -0.29, "asymmetry": 0.0}, "Y2": {"Vzz_1e21_V_per_m2": -1.15, "asymmetry": 0.66}, "Zr": {"Vzz_1e21_V_per_m2": -4.31, "asymmetry": 0.43, "isotope": "91Zr", "quadrupole_coupling_size_MHz": 18.3, "highest_NQR_line_MHz": 5.32}, "Ni1": {"Vzz_1e21_V_per_m2": 0.69, "asymmetry": 0.0, "isotope": "61Ni", "quadrupole_coupling_size_MHz": 2.72, "highest_NQR_line_MHz": 1.36}, "Ni2": {"Vzz_1e21_V_per_m2": -1.68, "asymmetry": 0.68, "isotope": "61Ni", "quadrupole_coupling_size_MHz": 6.57, "highest_NQR_line_MHz": 3.53}, "Ni3": {"Vzz_1e21_V_per_m2": 1.49, "asymmetry": 0.68, "isotope": "61Ni", "quadrupole_coupling_size_MHz": 5.85, "highest_NQR_line_MHz": 3.15}, "Ni4": {"Vzz_1e21_V_per_m2": 1.44, "asymmetry": 0.93, "isotope": "61Ni", "quadrupole_coupling_size_MHz": 5.63, "highest_NQR_line_MHz": 3.2}, "As1": {"Vzz_1e21_V_per_m2": -9.16, "asymmetry": 0.63, "Vzz_axis": "at right angles to c", "isotope": "75As", "quadrupole_coupling_size_MHz": 68.9, "highest_NQR_line_MHz": 36.6}, "As2": {"Vzz_1e21_V_per_m2": 5.16, "asymmetry": 0.78, "Vzz_axis": "at right angles to c", "isotope": "75As", "quadrupole_coupling_size_MHz": 38.8, "highest_NQR_line_MHz": 21.3}, "As3": {"Vzz_1e21_V_per_m2": 4.05, "asymmetry": 0.06, "Vzz_axis": "at right angles to c", "isotope": "75As", "quadrupole_coupling_size_MHz": 30.5, "highest_NQR_line_MHz": 15.2}}}, "structure": {"cell": {"a": 12.68, "c": 3.914}, "sites": [["Y", "2c", "1/3", "2/3", 0], ["Y", "3g", 0.1857, 0, 0.5], ["Zr", "3f", 0.5671, 0, 0], ["Ni", "1a", 0, 0, 0], ["Ni", "3g", 0.7247, 0, 0.5], ["Ni", "6j", 0.1847, 0.8079, 0], ["Ni", "6k", 0.1204, 0.4855, 0.5], ["As", "3f", 0.3582, 0, 0], ["As", "3f", 0.8219, 0, 0], ["As", "6k", 0.1734, 0.6962, 0.5]], "relaxed_in": "r²SCAN", "starting_structure": "a calculated one from the Materials Project"}, "ground_state": {"method": "r²SCAN", "program": "our DFT code", "energy_above_hull_meV_per_atom": 0, "magnetic_order": "none"}, "notes_on_the_results": {"notes": ["By Löwdin's projections, As1's p orbital along the axis of Vzz holds 1.36 electrons, and the two across it 1.32 each on average; As2's p orbital along the axis of Vzz holds 1.30 electrons, and the two across it 1.34 each on average; As3's p orbital along the axis of Vzz holds 1.30 electrons, and the two across it 1.33 each on average. These counts move charge from anions to cations, so they compare only between sites with like neighbours, and to about 0.03 electron. In our tests an imbalance of under 0.2 electron followed the gradient poorly.", "At Y1, Y2, Zr, Ni1, Ni2, Ni3 and Ni4, a coarser mesh of k-points may change the gradient by up to a quarter, or by 0.04 × 10²¹ V/m² where it is small.", "Where the asymmetry is near 1, Vzz's sign and axis say little."]}, "run_times": {"this_property": ["Our DFT code, r²SCAN single point with electric field gradients, 2 runs (36 atoms): 77 s (176 k-points) and 92 s (208 k-points) on 16 vCPUs (AMD EPYC).", "Our DFT code, r²SCAN single point (36 atoms, 208 k-points): 2.1 min on 16 vCPUs (AMD EPYC).", "Together these used 79 vCPU-minutes."]}}